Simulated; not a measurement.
{"formula": "LaCuSnSe3", "space_group": "P2_1/m", "property": "band gap under pressure", "method": {"name": "r²SCAN+rVV10, from cells of slightly less and more volume with the shape and atoms relaxed, at 0 K", "program": "dft", "known_error": "In our tests of r²SCAN on nine mostly stiff crystals without moments, the gap's dE/d ln V was on average 1.0 eV from the measured one and its dE/dP 7 meV per GPa, though a soft crystal's error per GPa can be many times that."}, "notes": ["The slopes leave out spin–orbit coupling, which can change them.", "The remaining notes are on the crystal's structure and ground state.", "r²SCAN+rVV10 puts Cu's and Ag's filled d levels too high, so such a compound's gap is typically 0.6 to 1.1 eV too narrow, and can close."], "caution": "Some of these results are doubtful; see the notes after them.", "structure": {"cell": {"a": 8.808, "b": 4.034, "c": 8.862, "beta": 98.77}, "sites": [["La", "2e", 0.1564, 0.25, 0.2265], ["Cu", "2e", 0.0739, 0.25, 0.575], ["Sn", "2e", 0.6496, 0.25, 0.1636], ["Se", "2e", 0.1046, 0.25, 0.8619], ["Se", "2e", 0.6023, 0.25, 0.8438], ["Se", "2e", 0.7924, 0.25, 0.51]], "relaxed_in": "r²SCAN+rVV10", "starting_structure": "a calculated one from the Alexandria database"}, "values": {"gap_slope_with_pressure_meV_per_GPa": -91.6, "gap_slope_with_log_volume_eV": 3.56, "least_direct_gap_slope_with_log_volume_eV": null, "hydrostatic_bulk_modulus_GPa": 38.9}, "ground_state": {"method": "r²SCAN+rVV10", "program": "dft", "energy_above_hull_meV_per_atom": 76, "band_gap_eV": 1.19, "band_gap_with_spin_orbit_eV": 1.17, "magnetic_order": "none"}, "notes_on_the_results": {"notes": ["With 2% less and more volume (steps of 0.02 in ln V), and the shape and atoms relaxed, the pressure changes by +0.83 and −0.73 GPa, which is a bulk modulus of 38.9 GPa. Each 1% of volume changes a by 0.40%, b by 0.18% and c by 0.25%, and the angles too.", "The r²SCAN+rVV10 gap changes by −72 meV when squeezed and by +70 meV when stretched, so dE/d ln V is 3.56 eV and dE/dP is −91.6 meV per GPa.", "The least direct gap changes by +68 meV when squeezed and by −33 meV when stretched. Those make no single slope. The squeezed side alone gives a dE/d ln V of −3.38 eV and the stretched side −1.67, and neither counts as a result."]}, "run_times": {"this_property": ["r²SCAN+rVV10 relaxation in a fixed cell, 9 runs (12 atoms, 140 k-points): from 18 s (3 steps) to 39 s (5 steps) on 16 vCPUs (AMD EPYC), summing to 4.2 min.", "r²SCAN+rVV10 single point with band energies, 3 runs (12 atoms, 36 k-points, bands at 47 k-points): 9 to 11 s each on 16 vCPUs (AMD EPYC), summing to 30 s.", "Together these used 75 vCPU-minutes."]}}